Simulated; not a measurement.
{"formula": "U4FeGa12", "space_group": "Im-3m", "property": "relaxed structure and formation energy", "method": {"name": "r²SCAN", "program": "dft", "known_error": "On compounds of Pa to Cm in our tests, with or without rVV10, it missed over 50 measured formation enthalpies by 0.07 to 0.08 eV per atom and 147 volumes by 2.2% on average. Its competing phases and elements may have used any of our builds. Put on one zero, their energies agreed within 0.13 meV per atom in nine of ten, but about one magnetic run in fifty ended in another state."}, "notes": ["A learned potential took the relaxation's first steps, and DFT finished it. No distortion of lower symmetry was looked for, except any that an order of spins or orbitals brings, so the crystal may be unstable against one.", "The values with spin–orbit coupling rest on a further run, with no atom moved and the spins started along c. All the others leave it out. With Pa to Cm we haven't tested the coupling's effect on the formation energy against measurement, and it can differ much between functionals and between programs.", "The hull is built from a list of measured and predicted phases of these elements, in the same method. Most of those were relaxed by a learned potential and then loosely by DFT, which in a few left the potential's cell as it was.", "In our tests the cohesive energies of 22 transition metals missed by 0.4 eV per atom on average, and a compound carries its elements' errors in proportion.", "In our tests the cohesive energies of Th to Cm missed by up to 1 eV per atom.", "The states at the Fermi level are averaged over about 0.1 eV.", "A label such as Ga1 counts that element's sites, in the structure's order.", "Our list of phases has no other structure of this formula, so none was compared.", "r²SCAN puts the magnetic metals Cr, Fe and Co too low in energy beside many of their compounds, so one that has been made can seem unstable, most of all where that element is among its competing phases. In our tests, the formation energies of CoSb, Co₂P, Zr₂Co, HfCo₂, FeGe, FeSi and Cr₃Si lay about 0.1 to 0.2 eV per atom above measured ones, but those of Pt's alloys with Cr or Fe (CrPt₃, FePt, FePt₃ and Fe₃Pt) lay about as far below.", "A partly filled 5f shell has several states in r²SCAN, and a calculation can end in one that is up to 0.1 eV per atom above the lowest, with another gap and another ranking of the magnetic orders. In our tests, r²SCAN's volumes for metals with moments on uranium ran from 4% too small to 7% too large.", "The moments on uranium are the spins alone, without the orbital moment, which opposes the spin and is usually as large or larger. The real moments on uranium, and their order, may be quite different, and in many such metals they vanish.", "Uranium has no stable isotope, so this crystal is radioactive.", "DFT can miss strong correlation in the 5f bands of uranium, so the real states at the Fermi level may be quite different.", "r²SCAN can give a metal moments that are too large, or that the real one lacks, and can choose the wrong order."], "structure": {"cell": {"a": 8.577}, "sites": [["U", "8c", 0.25, 0.25, 0.25], ["Fe", "2a", 0, 0, 0], ["Ga", "12d", 0.25, 0, 0.5], ["Ga", "12e", 0.2854, 0, 0]], "relaxed_in": "r²SCAN", "before_relaxation": {"source": "a calculated one from the Materials Project", "space_group": "Im-3m", "cell": {"a": 8.56}, "sites": [["U", "8c", 0.25, 0.25, 0.25], ["Fe", "2a", 0, 0, 0], ["Ga", "12d", 0.25, 0, 0.5], ["Ga", "12e", 0.2841, 0, 0]]}}, "values": {"formation_energy_eV_per_atom": -0.389, "energy_above_hull_meV_per_atom": 0, "cohesive_energy_eV_per_atom": 3.95, "band_gap_eV": 0.0, "states_at_fermi_level_per_eV_per_atom": 0.41, "unenhanced_sommerfeld_coefficient_mJ_per_K2_per_mol_of_atoms": 0.98, "density_g_per_cm3": 9.71, "volume_Å3_per_atom": 18.56, "magnetic_order": "antiferromagnetic", "kind_of_order_is_decided_in_this_method": true, "net_moment_μB_per_formula_unit": 0.0, "formation_energy_with_spin_orbit_eV_per_atom": -0.389, "band_gap_with_spin_orbit_eV": 0.0, "states_at_fermi_level_with_spin_orbit_per_eV_per_atom": 0.46, "dimensions_of_bonding": 3, "is_polar": false, "nearest_neighbours_Å": {"Fe–Ga": 2.45, "Ga–Ga": 2.83, "U–Ga": 3.03}, "neighbours": {"U": "12 Ga (6 at 3.03 and 6 at 3.05 Å) [cuboctahedron]", "Fe": "6 Ga at 2.45 Å [octahedron]", "Ga1": "8 Ga (4 at 2.83 and 4 at 3.03 Å) and 4 U at 3.03 Å [cuboctahedron]", "Ga2": "1 Fe at 2.45 Å, 4 Ga at 2.83 Å and 4 U at 3.05 Å"}, "shortest_distances_of_other_pairs_Å": {"U–Fe": 3.71}, "lowest_mixture_of_other_formulas": [{"formula": "UGa3", "space_group": "Pm-3m", "share_of_atoms": 0.908, "formation_energy_eV_per_atom": -0.396}, {"formula": "Fe3Ga", "space_group": "Pm-3m", "share_of_atoms": 0.067, "formation_energy_eV_per_atom": -0.126, "structure_is_from": "the Materials Project"}, {"formula": "UFeGa", "space_group": "C2/m", "share_of_atoms": 0.025, "formation_energy_eV_per_atom": -0.266, "structure_is_from": "Alexandria"}], "energy_above_that_mixture_meV_per_atom": -14}, "notes_on_the_results": {"notes": ["The formation energy is relative to α-U, ferromagnetic bcc Fe and α-Ga.", "The relaxed crystal is itself among the listed phases, one from the Materials Project, and the Materials Project or the COD lists a sample in its space group."]}, "run_times": {"relaxation_and_ground_state": ["r²SCAN single point, 4 runs (17 atoms): from 34 s (6×6×6 k-mesh, light settings) to 82 s (6×6×6 k-mesh, spin-polarised, light settings) on 4 vCPUs (AMD EPYC), summing to 3.6 min.", "r²SCAN single point, 9 runs (spin-polarised): from 42 s (17 atoms, 7×7×7 k-mesh) to 3.2 min (34 atoms, 108 k-points, light settings) on 16 vCPUs, summing to 14 min.", "r²SCAN relaxation, 2 runs (spin-polarised, 6 steps): 87 s (17 atoms, 5×5×5 k-mesh) and 3.8 min (34 atoms, 54 k-points) on 16 vCPUs (AMD EPYC).", "r²SCAN single point with band energies (34 atoms, 128 k-points, bands at 36 k-points, spin-polarised): 92 s on 16 vCPUs (AMD EPYC).", "r²SCAN single point with density of states (34 atoms, 32 k-points, 256-point k-mesh for the density of states, spin-polarised): 34 s on 16 vCPUs (AMD EPYC).", "r²SCAN+SOC single point with density of states (34 atoms, 32 k-points, 256-point k-mesh for the density of states): 3.1 min on 16 vCPUs (AMD EPYC).", "Together these used 6.8 vCPU-hours."]}}